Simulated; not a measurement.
{"formula": "Co2Zn11", "space_group": "I-43m", "property": "plasma frequency and Fermi velocity", "method": {"name": "r²SCAN", "program": "The DFT code and BoltzTraP2 26.3.1", "known_error": "In our tests on 28 metals, its plasma frequencies missed the measured ones by 13% in the median and were mostly too high, most of all in the magnets Fe and FeSn, at 1.7 and 2.6 times the measured."}, "notes": ["BoltzTraP2 interpolated the bands from 413 irreducible k-points. The sums over the Fermi surface are at 300 K, without spin–orbit coupling. The plasma frequency is Drude's, unscreened. All electrons are taken to have one mean free path λ, which isn't calculated. Correlations that make electrons heavier are left out.", "These are the figures of the magnetic order that is given, and can change much with that order.", "The remaining notes are on the crystal's structure and ground state.", "r²SCAN can give a metal moments that are too large, or that the real one lacks, and can choose the wrong order."], "values": {"plasma_frequency_eV": 3.53, "rms_fermi_velocity_1e5_m_per_s": 4.61, "resistivity_times_mean_free_path_1e-16_ohm_m2": 30.5, "spin_polarisation_of_current_percent": 90}, "structure": {"cell": {"a": 8.837}, "sites": [["Co", "8c", 0.1727, 0.1727, 0.1727], ["Zn", "8c", 0.3964, 0.3964, 0.3964], ["Zn", "12e", 0.3552, 0, 0], ["Zn", "24g", 0.1949, 0.1949, 0.4524]], "relaxed_in": "r²SCAN", "starting_structure": "a measured one from the Crystallography Open Database"}, "ground_state": {"method": "r²SCAN", "program": "dft", "energy_above_hull_meV_per_atom": 0, "magnetic_order": "ferromagnetic"}, "notes_on_the_results": {"notes": ["The mean plasma frequency is 3.44 eV for the majority spin and 0.79 eV for the minority spin, which add in squares. In these sums the two spins have 0.06 and 0.24 states per eV and atom, with root-mean-square velocities of 9.95 and 1.16 × 10⁵ m/s. With one relaxation time, the current's spin polarisation is 90%, in favour of the majority spin."]}, "run_times": {"this_property": ["r²SCAN single point with band energies, 9 runs (26 atoms, 256 k-points, spin-polarised): from 43 s (bands at 16 k-points) to 5.1 min (bands at 413 k-points) on 16 vCPUs (AMD EPYC), summing to 28 min.", "BoltzTraP2, band interpolation and Boltzmann transport, 5 runs (26 atoms, 18 bands): from 17 s (16 irreducible k-points) to 27 s (72 irreducible k-points) on 4 vCPUs, summing to 1.9 min.", "Together these used 7.6 vCPU-hours."]}}